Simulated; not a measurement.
{"formula": "LaBiCu2O2Se2", "space_group": "P4mm", "property": "piezoelectric response", "method": {"name": "r²SCAN, from the Berry phases and stresses of strained cells, the Born charges and the vibrations at Γ, at 0 K", "program": "dft", "known_error": "In our tests of r²SCAN on three crystals like wurtzite, d₃₃ was 2 to 20% from the measured one, and a soft crystal's coefficients, or those whose electrons' and atoms' parts largely cancel, can be much further off."}, "notes": ["The coefficients are the independent ones of one domain, in Voigt's notation, with x along a and y in the plane of a and b. e is for a held strain, and d for a free crystal. Both change sign in the inverted crystal.", "The remaining notes are on the crystal's structure and ground state.", "r²SCAN binds monovalent Cu in oxides too weakly against divalent Cu and the metal, by about 0.1 eV for each Cu atom in our test against measurement. So it makes Cu₂O unstable against CuO and Cu, though the real one is stable.", "The ground state's two gaps alone don't show whether spin–orbit coupling has inverted the bands.", "r²SCAN puts Cu's and Ag's filled d levels too high, so such a compound's gap is typically 0.6 to 1.1 eV too narrow, and can close.", "With spin–orbit coupling a gap in r²SCAN is usually too narrow, unless the bands are inverted, so it needn't be nearer the real one than the gap without."], "caution": "Some of these results are doubtful; see the notes after them.", "values": {"largest_longitudinal_e_C_per_m2": 1.73, "largest_longitudinal_d_pC_per_N": 51.6, "largest_shear_d_pC_per_N": 133, "size_of_hydrostatic_d_pC_per_N": 2.1, "largest_longitudinal_g_mV_m_per_N": 91.2, "largest_thickness_coupling_k2_percent": 5.8, "largest_shear_thickness_coupling_k2_percent": 33.3, "largest_clamped_film_e31f_C_per_m2": 2.79, "largest_harvesting_figure_GPa": 15.4, "e_C_per_m2": {"e15": -2.13, "e31": -0.12, "e33": -0.21}, "d_pC_per_N": {"d15": -133, "d31": 0.0, "d33": -2.1}, "elastic_constants_GPa": {"C11": 160, "C12": 52.8, "C13": 57.0, "C33": 99.9, "C44": 16.0, "C66": 39.8}}, "structure": {"cell": {"a": 3.994, "c": 8.902}, "sites": [["La", "1a", 0, 0, 0], ["Bi", "1b", 0.5, 0.5, 0.2795], ["Cu", "2c", 0.5, 0, 0.6483], ["O", "2c", 0.5, 0, 0.1498], ["Se", "1a", 0, 0, 0.4843], ["Se", "1b", 0.5, 0.5, 0.8223]], "relaxed_in": "r²SCAN", "starting_structure": "a calculated one from the Open Quantum Materials Database"}, "ground_state": {"method": "r²SCAN", "program": "dft", "energy_above_hull_meV_per_atom": 8, "magnetic_order": "none"}, "notes_on_the_results": {"notes": ["The longitudinal e is largest in size along any direction 54° from c, at −1.73 C/m². Of that, +0.12 comes from the electrons with the atoms held, and −1.85 from the atoms' shifts, to which the vibration at 43 cm⁻¹ (42% Bi, 29% Se and 27% Cu, by kinetic energy) gives −1.01.", "A plate's most nearly longitudinal thickness vibration has a coupling k² of up to 5.8%, with the plate's normal along (x, y, z) = (0.48, 0.48, 0.73). Along it, the static permittivity with the cell held is 42.5, and the stiffness against stretching is 105 GPa. A shear thickness vibration's k² is up to 33.3%, with the normal along any direction normal to c. Its motion is along (x, y, z) = (0.00, 0.00, 1.00) if the normal lies along x, with an e of 2.13 C/m² in size and a stiffness at zero field of 16.0 GPa. The static permittivity along that normal is 64.1.", "In a film that its substrate holds in the plane, the transverse coefficient e₃₁,f, which is the charge on its faces for a stretch in the plane, is up to 2.79 C/m² in size, with the film's normal along any direction 60° from c. With that normal, e₃₁,f is +2.79 C/m² for a stretch along (x, y, z) = (−0.50, 0.00, 0.87) if the normal lies between x and z, against +1.11 for one across that. Of the +2.79, −0.18 comes from the electrons with the atoms held, and +2.97 from the atoms' shifts, to which the vibration at 43 cm⁻¹ (42% Bi, 29% Se and 27% Cu, by kinetic energy) gives +1.75. The harvesting figure e₃₁,f²/ε is up to 15.4 GPa, with the normal along any direction 50° from c, where e₃₁,f is 2.64 C/m² in size and the film's relative permittivity is 51.1.", "In size, the largest longitudinal d is 51.6 pC/N, along any direction 54° from c. The largest voltage coefficient g of a plate with electrodes on its faces, which is d over the free crystal's permittivity, both along its normal, is 91.2 mV m/N, along any direction 41° from c. The largest shear coefficient of any cut is 133 pC/N in size, with the field along any direction normal to c, and the shear in a plane that contains the field. The hydrostatic coefficient, which is the polarisation that an equal pressure on all sides gives, is 2.1 pC/N in size. For a field along the polar axis, in whichever sense gives the larger result, the least of the three principal strain coefficients is 0.0 pC/N. That is no further from zero than its error of 0.8 pC/N, so its sign isn't settled.", "Spin–orbit coupling more than halves the gap in r²SCAN, so these values, which leave it out, may be far off."]}, "run_times": {"this_property": ["r²SCAN DFPT Γ-point phonons, permittivity and Born charges with their ground state (8 atoms, 294 k-points, further k-points of its own for the field's response): 2.0 min on 16 vCPUs (Intel Xeon).", "r²SCAN DFPT Γ-point phonons with their ground state (8 atoms, 1,152 k-points): 3.1 min on 16 vCPUs (Intel Xeon).", "r²SCAN single point with Berry-phase polarisation, 3 runs (8 atoms, 720 k-points): 80 s to 1.9 min each on 4 vCPUs (Intel Xeon), summing to 4.9 min.", "r²SCAN single point with Berry-phase polarisation, 2 runs (8 atoms, 720 k-points): 24 s each on 16 vCPUs (Intel Xeon).", "Together these used 1.9 vCPU-hours."]}}